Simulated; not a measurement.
{"formula": "YInF6", "space_group": "Fm-3m", "property": "lattice thermal conductivity", "of": {"temperature_K": 600}, "method": {"name": "the phonons' Boltzmann equation by relaxation times, with three-phonon and isotope scattering, and wave-like tunnelling between branches, on forces from r²SCAN", "program": "The DFT code and phono3py 4.13, with our own scripts for the force constants", "known_error": "In our tests near 300 K, some in PBEsol, crystals that were too anharmonic for this method or had imaginary modes came out at 0.3 to 4 times the measured value."}, "notes": ["The crystal is taken as perfectly ordered, and any mixing of its elements on one kind of site, as in a solid solution, would usually lower the conductivity, and greatly if their masses differ widely.", "The remaining notes are on the crystal's structure and ground state.", "The gap of a halide in r²SCAN is typically 25 to 35% too narrow, by our tests."], "caution": "Some of these results are doubtful; see the notes after them.", "structure": {"cell": {"a": 8.488}, "sites": [["Y", "4a", 0, 0, 0], ["In", "4b", 0.5, 0.5, 0.5], ["F", "24e", 0.2558, 0, 0]], "relaxed_in": "r²SCAN", "starting_structure": "a calculated one from the Alexandria database"}, "values": {"conductivity_W_per_m_K": null}, "ground_state": {"method": "r²SCAN", "program": "dft", "energy_above_hull_meV_per_atom": 53, "magnetic_order": "none"}, "notes_on_the_results": {"notes": ["The conductivity isn't settled, since the fitted force constants give imaginary phonons, among them one of 19i cm⁻¹ at Γ, with 100% of its kinetic energy on F, so the crystal may be unstable at 0 K in this method, though the error from the fit or the k-points can be as large in a soft mode.", "With the imaginary modes simply left out, phono3py gives 0.91 W/(m K) at 600 K, as a mean over directions. That is by relaxation times and tunnelling, and without four-phonon scattering. It may be far off, and counts as no value. In our test in DFT, five real crystals with modes of up to 110i cm⁻¹ came out at 0.3 to 1.9 times their measured conductivities.", "Its harmonic spectrum, by frozen waves, leaves it unsettled whether any mode is imaginary. The lowest came out at 16i cm⁻¹ at Γ."]}, "run_times": {"this_property": ["Drawing of randomly displaced supercells: 1 s on 4 vCPUs (Intel Xeon).", "r²SCAN single point, 64 runs: from 6 s (24 atoms, 4 k-points) to 23 s (40 atoms, 2×2×2 k-mesh) on 4 vCPUs (AMD EPYC), summing to 14 min.", "r²SCAN single point, 2 runs (40 atoms, 12 k-points): 7 to 11 s each on 16 vCPUs (AMD EPYC).", "r²SCAN DFPT permittivity and Born charges with their ground state (8 atoms, 4×4×4 k-mesh, further k-points of its own for the field's response): 16 s on 4 vCPUs (AMD EPYC).", "phono3py, harmonic phonons, after a fit of force constants to given forces (8 atoms, 1,331 q-points): 7 s on 16 vCPUs (AMD EPYC).", "phono3py, phonon Boltzmann transport by relaxation times with three-phonon scattering, after a fit of force constants to given forces (8 atoms, 1,331 q-points): 22 s on 16 vCPUs (AMD EPYC).", "Together these used 68 vCPU-minutes."]}}